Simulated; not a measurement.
{"material": "amorphous SiO₂/largely crystalline HfO₂ with an oxide layer of 50% In and 50% La, at 10.9×10¹⁴ cations/cm²", "family": "thinner and thicker dipole layers between amorphous silica and largely crystalline hafnia", "design": {"dopant": "In", "codopant": "La", "share": 50, "cations": 12}, "added_cations_1e14_per_cm2": {"In": 5.44, "La": 5.44}, "method": "Learned potentials made this structure. NEP89 quenched the two films, and PET-MAD relaxed them, and then, with every mass set to 25 u, melted the middle of the stack at 5000 K, held it at 3200 K for 4.5 ps, cooled it to 1400 K in 9 ps and then to 100 K, and relaxed it. r²SCAN at 500 eV (PAW, Γ point, dipole correction) then relaxed it for up to 12 steps, towards 0.12 eV/Å. Atoms tagged 0 stayed where the potentials put them, and those tagged 2 moved as one body. The undoped stacks' and crystalline oxides' values were calculated beforehand in the DFT code, with the same PAW files. A threshold shift is the vacuum step of a blank, which is the same stack with a layer of HfO₂, less this stack's. The blank's layer has as many cations as this one. What HSE06 adds to the blank is taken from a blank with eight. No cell was tested for whether bonds still join the silica to the hafnia.", "check_against_measurements": "At this dose the method failed its check. With La, Al and Y, mean shifts from the blank were 0.37 V off, where predicting no shift gives 0.29, though the three came out in the measured order. From the stack with no layer, which wasn't the check's zero, they were 0.20 V off. The measured values were interpolated or scaled from other doses, and the other elements and quantities are unchecked at this one. No measured shift was compared for In. Measured with La alone, in other stacks: −55 mV for each 10¹⁴/cm² (Suarez-Segovia et al., IEEE Electron Device Letters), and −0.35 V from a cap of unknown dose (Sato et al., VLSI Symposium 2008).", "limits": "There is no silicon channel, gate metal or fixed charge, and the layer was put at the interface by hand. The potentials have no explicit long-range electrostatics. PET-MAD's energies favour large dipoles more than r²SCAN's do, so it probably exaggerates differences between layers. The slab's free faces can set its gap. The melt's height is fixed by an assumed volume for each oxide, which the added thickness mostly repeats.", "note": "This is one small glass. Its step scatters from glass to glass by 0.6 to 1.2 V, depending on the layer, so only the mean of many is a prediction. A state's shares are as the DFT code divides it among the atoms, and another division would give other shares.", "zero_of_the_shifts": "The blank only adds HfO₂ to HfO₂, which should shift nothing, yet its vacuum step lies 0.41 ± 0.05 V from that of the stack with no layer, for an unknown cause. So the zero of these shifts is unsure by about that much, and those from the blank were mostly more negative than the measured ones.", "threshold_shift_of_all_cells_V": {"mean": -0.712, "standard_error": 0.066, "cells": 126, "mean_from_the_stack_with_no_layer": -0.309}, "r2SCAN": {"vacuum_step_hafnia_less_silica_eV": -1.647, "slab_gap_eV": 3.237, "highest_filled_state_shares": {"O": 0.93, "Si": 0.01, "Hf": 0.0, "La": 0.03, "In": 0.03}, "lowest_empty_state_shares": {"O": 0.58, "Si": 0.02, "Hf": 0.03, "La": 0.08, "In": 0.29}, "threshold_shift_V": 0.579, "largest_force_left_eV_per_angstrom": 0.516, "dopants": {"In": {"effective_coordination_number": 4.4, "oxygen_bond_angstrom": 2.104, "share_of_its_oxygens_on_Si": 0.41, "share_of_its_oxygens_on_Hf": 0.32}, "La": {"effective_coordination_number": 4.88, "oxygen_bond_angstrom": 2.41, "share_of_its_oxygens_on_Si": 0.33, "share_of_its_oxygens_on_Hf": 0.41}}, "Si_O_Si_bridges": 41, "oxygens_on_one_Si": 14, "O_O_bonds": 0}, "HSE06_on_that_structure": {"vacuum_step_hafnia_less_silica_eV": -1.795, "slab_gap_eV": 4.285}, "structure_from_the_learned_potentials": {"cell_angstrom": [10.5, 10.5, 30.0], "elements": "O O Si O Si O Si O O O O Si O Si O O Si O O O O O O Si O O O O Si O O O Si Si Si O O Si O O Si O Si O O Si Si O O Si O Si Si O Si Si O O O O O O O O O O O Si O O Si Si O O Hf Hf O O O Hf Hf O O O O Hf Hf O Hf O Hf Hf O O O O O O O Hf Hf O O O O O O O O O Hf Hf O O O Hf Hf O O Hf O Hf O O O O Hf O Hf Hf O Hf Hf O O O O O Hf O Hf O O O O La O O O In La O O O O O O O In La In In In O La La La O O O O O In O", "tags": "000011001110110101010000001100001000010110110011101011110100011001001010111221221112122122212111212211112111122112121222212221112221122212121221111111111111111111111111111111", "positions_angstrom": [[2.664, 7.051, 7.228], [5.564, 3.476, 7.699], [6.219, 0.589, 6.729], [2.446, 10.055, 8.639], [4.705, 2.054, 11.052], [8.272, 0.39, 10.221], [6.163, 3.412, 6.199], [1.375, 8.033, 5.195], [8.864, 8.852, 11.809], [6.767, 6.669, 9.867], [3.15, 2.101, 15.316], [8.824, 4.387, 7.017], [5.072, 6.446, 11.985], [9.373, 1.696, 13.572], [7.292, 1.156, 7.841], [0.958, 5.329, 9.9], [5.41, 6.345, 5.705], [4.124, 7.058, 9.583], [6.736, 7.254, 5.396], [0.139, 10.049, 10.041], [0.376, 8.959, 7.447], [8.032, 5.595, 7.697], [9.531, 3.603, 8.257], [0.558, 3.048, 8.279], [3.46, 4.846, 8.278], [6.916, 9.828, 5.995], [8.456, 1.221, 14.862], [5.782, 1.191, 10.157], [0.179, 8.973, 5.848], [4.008, 6.889, 5.011], [3.392, 2.081, 8.299], [5.607, 4.732, 5.382], [0.72, 4.045, 10.878], [7.649, 8.38, 6.187], [3.836, 6.4, 8.155], [9.908, 4.815, 5.876], [5.872, 1.86, 5.732], [9.415, 10.198, 11.141], [5.21, 6.528, 7.304], [1.333, 7.866, 9.575], [8.131, 3.557, 11.528], [7.77, 8.082, 7.797], [5.393, 7.216, 10.608], [9.307, 6.87, 9.664], [9.162, 8.438, 5.549], [3.307, 0.58, 7.677], [7.942, 6.807, 8.764], [8.15, 2.494, 12.776], [9.664, 4.116, 11.384], [0.934, 4.253, 5.771], [1.71, 4.089, 12.122], [4.21, 3.451, 8.563], [7.267, 1.408, 9.51], [9.887, 0.657, 12.408], [1.029, 9.31, 8.902], [3.611, 8.943, 17.748], [0.987, 2.714, 5.149], [4.434, 3.414, 10.183], [1.383, 4.032, 7.3], [1.86, 5.415, 5.138], [4.829, 0.07, 7.425], [0.977, 2.83, 9.822], [7.66, 2.896, 10.114], [2.594, 0.757, 6.222], [7.766, 3.491, 6.217], [7.274, 4.809, 12.064], [0.278, 0.039, 5.342], [2.464, 6.873, 5.608], [5.632, 8.762, 10.95], [0.528, 1.597, 7.531], [0.349, 6.785, 10.214], [1.073, 1.298, 6.001], [7.611, 3.605, 20.75], [3.371, 10.347, 16.934], [8.77, 5.266, 20.942], [2.521, 8.685, 24.568], [1.051, 8.688, 23.175], [2.034, 5.159, 19.251], [9.022, 8.696, 22.967], [2.523, 1.683, 24.567], [8.692, 8.626, 20.791], [10.173, 10.491, 21.315], [7.64, 10.428, 21.087], [1.376, 10.436, 24.989], [0.585, 0.173, 17.491], [2.522, 5.181, 24.566], [10.439, 3.434, 23.452], [2.127, 1.7, 19.173], [7.776, 5.187, 24.552], [3.82, 6.934, 24.938], [5.185, 6.936, 23.462], [3.53, 1.7, 20.827], [3.819, 10.434, 24.943], [10.156, 3.411, 21.295], [2.446, 10.286, 20.834], [7.479, 8.897, 19.14], [9.022, 1.686, 22.97], [5.0, 10.378, 13.988], [1.054, 5.184, 23.169], [5.183, 10.435, 23.465], [3.601, 5.189, 20.743], [7.446, 1.607, 19.225], [4.972, 10.404, 21.287], [0.219, 6.794, 17.423], [3.768, 8.689, 22.982], [7.71, 6.884, 20.844], [10.242, 6.898, 21.253], [0.276, 6.877, 11.829], [4.872, 1.671, 19.3], [6.298, 8.687, 23.169], [5.186, 3.435, 23.462], [6.09, 3.318, 19.418], [2.407, 3.418, 20.972], [6.3, 1.684, 23.175], [6.566, 0.007, 17.264], [10.441, 6.936, 23.451], [3.75, 8.586, 20.94], [9.073, 6.939, 24.92], [6.63, 10.434, 24.987], [7.775, 8.687, 24.554], [9.026, 5.188, 22.967], [6.231, 10.48, 19.527], [1.375, 3.436, 24.989], [9.071, 10.438, 24.93], [3.772, 1.682, 22.982], [2.404, 7.115, 20.727], [0.842, 0.004, 19.652], [10.264, 8.729, 19.342], [7.777, 1.684, 24.558], [10.437, 10.438, 23.455], [3.82, 3.431, 24.938], [8.725, 1.718, 20.896], [0.863, 3.467, 19.508], [6.3, 5.187, 23.168], [6.63, 3.439, 24.983], [1.378, 6.933, 24.983], [4.833, 6.913, 21.351], [9.07, 3.437, 24.923], [0.823, 6.796, 19.458], [3.772, 5.182, 22.982], [0.411, 8.708, 16.874], [1.054, 1.687, 23.173], [6.632, 6.938, 24.982], [4.807, 4.905, 19.133], [3.518, 1.025, 11.388], [8.573, 6.809, 12.6], [0.622, 3.23, 17.419], [3.074, 8.494, 13.137], [4.907, 3.408, 21.297], [2.122, 3.155, 13.895], [1.708, 6.682, 13.655], [4.589, 9.062, 19.056], [9.888, 6.163, 14.507], [6.776, 3.785, 17.583], [7.275, 6.58, 16.567], [1.542, 8.546, 15.316], [0.123, 2.527, 14.184], [10.044, 1.643, 19.386], [3.504, 9.354, 14.998], [8.787, 1.046, 17.201], [2.061, 1.681, 17.004], [5.187, 4.706, 12.982], [7.178, 8.531, 17.086], [9.915, 5.133, 19.271], [5.307, 5.323, 16.666], [6.008, 1.807, 14.66], [9.338, 5.264, 16.487], [9.059, 9.217, 16.454], [3.283, 4.956, 14.154], [4.302, 7.972, 16.622], [2.135, 8.501, 18.358], [5.207, 2.638, 12.507], [4.286, 9.748, 12.05], [5.984, 4.138, 14.837]]}, "structure_after_r2SCAN": {"cell_angstrom": [10.5, 10.5, 30.0], "elements": "O O Si O Si O Si O O O O Si O Si O O Si O O O O O O Si O O O O Si O O O Si Si Si O O Si O O Si O Si O O Si Si O O Si O Si Si O Si Si O O O O O O O O O O O Si O O Si Si O O Hf Hf O O O Hf Hf O O O O Hf Hf O Hf O Hf Hf O O O O O O O Hf Hf O O O O O O O O O Hf Hf O O O Hf Hf O O Hf O Hf O O O O Hf O Hf Hf O Hf Hf O O O O O Hf O Hf O O O O La O O O In La O O O O O O O In La In In In O La La La O O O O O In O", "tags": "000011001110110101010000001100001000010110110011101011110100011001001010111221221112122122212111212211112111122112121222212221112221122212121221111111111111111111111111111111", "positions_angstrom": [[2.664, 7.051, 7.228], [5.564, 3.476, 7.699], [6.219, 0.589, 6.729], [2.446, 10.055, 8.639], [4.879, 2.19, 11.033], [8.241, 0.327, 10.267], [6.163, 3.412, 6.199], [1.375, 8.033, 5.195], [8.997, 8.87, 11.938], [6.751, 6.514, 9.798], [3.644, 1.644, 14.665], [8.824, 4.387, 7.017], [5.109, 6.487, 11.994], [9.689, 1.716, 13.36], [7.292, 1.156, 7.841], [0.959, 5.322, 9.727], [5.41, 6.345, 5.705], [4.099, 6.976, 9.623], [6.736, 7.254, 5.396], [0.099, 9.991, 9.943], [0.376, 8.959, 7.447], [8.032, 5.595, 7.697], [9.531, 3.603, 8.257], [0.558, 3.048, 8.279], [3.46, 4.846, 8.278], [6.916, 9.828, 5.995], [8.84, 1.064, 14.597], [5.757, 1.154, 10.1], [0.179, 8.973, 5.848], [4.008, 6.889, 5.011], [3.392, 2.081, 8.299], [5.607, 4.732, 5.382], [0.812, 4.071, 10.755], [7.649, 8.38, 6.187], [3.836, 6.4, 8.155], [9.908, 4.815, 5.876], [5.872, 1.86, 5.732], [9.47, 10.149, 11.11], [5.21, 6.528, 7.304], [1.382, 7.838, 9.511], [8.263, 3.594, 11.482], [7.77, 8.082, 7.797], [5.451, 7.171, 10.548], [9.329, 6.924, 9.602], [9.162, 8.438, 5.549], [3.307, 0.58, 7.677], [7.944, 6.8, 8.758], [8.397, 2.545, 12.736], [9.785, 4.102, 11.276], [0.934, 4.253, 5.771], [1.878, 4.123, 11.924], [4.21, 3.451, 8.563], [7.3, 1.368, 9.507], [10.14, 0.726, 12.169], [1.049, 9.275, 8.872], [4.468, 8.644, 17.178], [0.987, 2.714, 5.149], [4.544, 3.5, 10.156], [1.383, 4.032, 7.3], [1.86, 5.415, 5.138], [4.829, 0.07, 7.425], [1.048, 2.797, 9.781], [7.679, 2.856, 10.138], [2.594, 0.757, 6.222], [7.766, 3.491, 6.217], [7.521, 4.904, 12.073], [0.278, 0.039, 5.342], [2.464, 6.873, 5.608], [5.758, 8.75, 10.584], [0.528, 1.597, 7.531], [0.359, 6.771, 10.116], [1.073, 1.298, 6.001], [8.536, 3.192, 20.295], [4.244, 10.073, 16.409], [9.667, 4.88, 20.364], [3.445, 8.282, 23.978], [1.975, 8.285, 22.584], [2.954, 4.754, 18.708], [9.946, 8.293, 22.377], [3.447, 1.28, 23.977], [9.586, 8.247, 20.166], [11.095, 10.055, 20.737], [8.553, 10.034, 20.472], [2.3, 10.034, 24.398], [1.438, -0.246, 16.944], [3.446, 4.778, 23.975], [11.363, 3.032, 22.862], [3.045, 1.314, 18.603], [8.7, 4.784, 23.962], [4.744, 6.531, 24.348], [6.109, 6.533, 22.872], [4.476, 1.31, 20.233], [4.743, 10.031, 24.353], [11.085, 3.004, 20.737], [3.38, 9.906, 20.271], [8.396, 8.556, 18.464], [9.946, 1.283, 22.38], [5.638, 10.156, 13.459], [1.978, 4.781, 22.579], [6.107, 10.032, 22.874], [4.498, 4.807, 20.199], [8.372, 1.278, 18.663], [5.899, 10.03, 20.691], [1.079, 6.384, 16.979], [4.692, 8.286, 22.392], [8.622, 6.495, 20.177], [11.139, 6.497, 20.688], [0.423, 6.828, 11.718], [5.815, 1.35, 18.7], [7.221, 8.284, 22.578], [6.11, 3.032, 22.872], [7.072, 2.995, 18.896], [3.337, 3.009, 20.429], [7.224, 1.281, 22.585], [7.36, -0.223, 16.733], [11.365, 6.533, 22.86], [4.672, 8.201, 20.346], [9.996, 6.536, 24.33], [7.553, 10.03, 24.396], [8.698, 8.284, 23.964], [9.949, 4.785, 22.377], [7.131, 10.132, 18.914], [2.299, 3.033, 24.398], [9.995, 10.035, 24.34], [4.696, 1.279, 22.391], [3.332, 6.726, 20.167], [1.781, -0.422, 19.086], [11.15, 8.332, 18.751], [8.701, 1.282, 23.968], [11.361, 10.035, 22.865], [4.744, 3.028, 24.348], [9.649, 1.313, 20.334], [1.779, 3.063, 19.004], [7.224, 4.784, 22.578], [7.554, 3.036, 24.393], [2.302, 6.53, 24.393], [5.759, 6.529, 20.759], [9.994, 3.034, 24.333], [1.735, 6.384, 18.926], [4.695, 4.779, 22.391], [1.162, 8.274, 16.38], [1.977, 1.284, 22.583], [7.555, 6.534, 24.391], [5.705, 4.528, 18.615], [3.595, 1.346, 11.551], [9.006, 6.823, 12.986], [1.402, 2.844, 16.917], [3.248, 8.724, 12.586], [5.844, 3.02, 20.724], [2.555, 2.817, 13.366], [2.377, 6.497, 13.027], [5.493, 8.713, 18.462], [10.723, 5.914, 14.301], [7.934, 3.732, 17.253], [8.033, 6.514, 15.522], [2.406, 8.028, 14.953], [0.447, 2.519, 14.006], [10.986, 1.23, 18.86], [4.106, 9.159, 14.43], [9.712, 0.743, 16.689], [2.833, 1.301, 16.46], [5.552, 4.684, 12.917], [7.977, 8.346, 16.378], [10.86, 4.697, 18.748], [6.237, 5.318, 16.412], [6.387, 1.545, 14.462], [10.351, 4.64, 16.072], [9.894, 8.934, 15.796], [3.626, 4.636, 13.792], [5.139, 7.693, 16.035], [3.024, 8.198, 17.855], [5.663, 2.652, 12.352], [4.54, 9.94, 11.595], [6.278, 3.894, 14.745]]}, "run_times": ["melt and quench of 2 cells with the learned potential PET-MAD, 64 runs (174 atoms): 2,218 to 4,965 s each on 4 vCPUs (AMD EPYC, Intel Xeon).", "r²SCAN relaxation, 128 runs (174 atoms): 149 to 1,180 s each on 16 vCPUs (AMD EPYC, Intel Xeon).", "HSE06 single point, 4 runs (174 atoms): 470 to 795 s each on 16 vCPUs (AMD EPYC, Intel Xeon)."]}